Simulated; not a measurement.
{"formula": "HgVS2", "space_group": "Pmc2_1", "property": "magnetic ordering temperature, exchange couplings and magnons", "method": {"name": "r²SCAN linear response, with a classical Monte Carlo", "program": "The DFT code and UppASD 6.0.2"}, "notes": ["The spins are turned slightly, with all the electrons free to relax, and the energy is mapped on E = −Σ J e·e over pairs of unit vectors, so a positive J favours parallel spins.", "The model leaves out anisotropy, which can hold a collinear order against a small gain.", "The Curie–Weiss temperature is much rougher than an ordering temperature, and can have the wrong sign where couplings compete.", "A coupling's neighbours are the number of such pairs that an atom of its first site has, on average.", "The values leave out spin–orbit coupling.", "The remaining notes are on the crystal's structure and ground state.", "Without a U, r²SCAN can turn an insulating sulfide or selenide with moments into a metal, as r²SCAN did GaV₄S₈ in our tests, though most such metals had no gap in HSE06 either.", "r²SCAN can give a metal moments that are too large, or that the real one lacks, and can choose the wrong order."], "caution": "Some of these results are doubtful; see the notes after them.", "values": {"neel_temperature_K": null, "mean_field_temperature_K": null, "curie_weiss_temperature_K": 196, "model_keeps_the_order": false, "magnon_bandwidth_meV": null, "mean_spins_with_what_they_induce_μB": {"V": 0.88}, "chief_couplings": [{"pair": "V–V", "distance_Å": 3.21, "neighbours": 3, "spins": "parallel", "J_meV": 26.1}, {"pair": "V–V", "distance_Å": 3.21, "neighbours": 2, "spins": "opposed", "J_meV": 7.2}, {"pair": "V–V", "distance_Å": 3.21, "neighbours": 1, "spins": "parallel", "J_meV": -1.5}, {"pair": "V–V", "distance_Å": 5.54, "neighbours": 1, "spins": "opposed", "J_meV": -21.1}, {"pair": "V–V", "distance_Å": 5.54, "neighbours": 1, "spins": "parallel", "J_meV": -3.5}, {"pair": "V–V", "distance_Å": 5.56, "neighbours": 1, "spins": "opposed", "J_meV": -19.2}, {"pair": "V–V", "distance_Å": 5.56, "neighbours": 3, "spins": "67% opposed", "J_meV": -2.6}, {"pair": "V–V", "distance_Å": 6.4, "neighbours": 1, "spins": "parallel", "J_meV": -3.6}, {"pair": "V–V", "distance_Å": 6.4, "neighbours": 1, "spins": "parallel", "J_meV": 2.9}, {"pair": "V–V", "distance_Å": 8.46, "neighbours": 1, "spins": "opposed", "J_meV": 3.9}, {"pair": "V–V", "distance_Å": 8.46, "neighbours": 1, "spins": "parallel", "J_meV": 1.6}, {"pair": "V–V", "distance_Å": 8.48, "neighbours": 6, "spins": "83% opposed", "J_meV": {"from": 1.2, "to": 3.5}}, {"pair": "V–V", "distance_Å": 9.72, "neighbours": 12, "spins": "67% opposed", "J_meV": {"from": -0.15, "to": 0.01}}]}, "structure": {"cell": {"a": 9.173, "b": 3.2, "c": 5.57}, "sites": [["Hg", "2a", 0, 0.0135, 0], ["V", "2b", 0.5, 0.2484, 0.3128], ["S", "4c", 0.3408, 0.2523, 0.9784]], "relaxed_in": "r²SCAN", "starting_structure": "a calculated one from the Alexandria database"}, "ground_state": {"method": "r²SCAN", "program": "dft", "energy_above_hull_meV_per_atom": 36, "magnetic_order": "antiferromagnetic"}, "notes_on_the_results": {"notes": ["With all its spins parallel, the crystal lies 22 meV per spin above this order in r²SCAN, which is far more than in the model. So its spins don't follow the model, and none of these values can be relied on.", "In this calculation it is a metal.", "All of one atom's couplings add up to: V +90.9 meV. In such a sum each counts as positive where it favours this order. The model fades them out between 12 and 24 Å, and each sum is of the faded ones, though the chief couplings are given whole. Pairs that the crystal's symmetry relates have different couplings in this order, which no Heisenberg model on a rigid lattice would give. One cause may be that the order strains the cell, so that the pairs' lengths differ from those listed by up to 0.03 Å. The couplings are therefore averaged for all but the magnons, and then add up to: V +20.4 meV. In the model, parallel spins lie 16 meV per spin below this order, with the structure held.", "Cooled in UppASD, the model ends in a spiral or canted state, 23 meV per spin below this order. That gain is 69.1% of the cooled state's energy. In that state the V–V pairs at 3.21 Å that are opposed in this order have a mean cosine of +0.59, and the V–V pairs at 3.21 Å that are parallel in this order have a mean cosine of +0.14.", "In a classical Monte Carlo (UppASD) the cooled state orders at 92 K, against 254 K in mean field. Since that state isn't the collinear order that was calculated, neither of its temperatures is given as a value. Couplings from small turns may not hold so far from the calculated order, so they suggest only that turning some spins would lower it. In one direction its order has next to no stiffness, since its layers or chains are hardly coupled or since couplings cancel, and a lone layer or chain of such spins never quite orders. So the Monte Carlo's figure is only an estimate: the temperature at which the order spreads across the finite sample that was simulated, or across one of its layers. Whether and where the real crystal orders would depend on its anisotropy and on quantum fluctuations, which are left out.", "The response is on a k-mesh of 375 points, with a smearing of 0.1 eV.", "A metal's distant couplings converge slowly. In our test on 142 metals of up to 16 atoms, by the force theorem, a k-mesh 1.5 times as fine, with the couplings faded out by 36 Å, changed the mean-field temperature by a median 1%. It changed those stiffnesses and magnon speeds that we would give as values by a median 3%, and one in ten by over 14%, and it reversed the order's stability against small turns in 9 of the metals.", "The remaining notes are on the crystal's structure and ground state.", "In its magnetic order, a distortion shifts atoms by up to 0.01 Å, which is averaged out in the structure that is given."]}, "run_times": {"this_property": ["r²SCAN single point (16 atoms, 48 k-points, spin-polarised, light settings): 11 s on 4 vCPUs (AMD EPYC).", "r²SCAN single point with exchange couplings (16 atoms, 375 k-points, spin-polarised): 11 min on 16 vCPUs (Intel Xeon).", "UppASD, classical Heisenberg Monte Carlo temperature scan with the model's ground state and spin waves (4 spins and 1,388 couplings per cell, supercells of some thousands of spins): 7.6 min on 2 vCPUs (AMD EPYC).", "Together these used 3.2 vCPU-hours."]}}